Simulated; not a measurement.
{"formula": "Sr5Al5Bi", "space_group": "P-6m2", "property": "Bader charges", "method": {"name": "r²SCAN, with Bader's analysis of the density", "program": "our DFT code", "known_error": "In our tests on over 100 crystals, our DFT code's and VASP's mean charges of an element differed by 0.01 e in the median, and by about 0.3 e at most, in perchlorates, where our DFT code's match a calculation with all the electrons."}, "notes": ["Sites are numbered by element in the order of the structure's list, and are given only where an element's atoms differ by 0.05 e or more.", "A Bader charge is not an oxidation state: in a salt it's usually smaller, and in an alloy it also counts how the atoms share the space.", "Our own script averages the atoms' charges, and gives any maximum of the density on a bond between two like atoms of a non-metal or metalloid to those atoms.", "Electrons between the atoms, as in an electride, count as an atom's unless the density has a maximum there.", "The values leave out spin–orbit coupling."], "structure": {"cell": {"a": 5.848, "c": 10.85}, "sites": [["Sr", "1a", 0, 0, 0], ["Sr", "2h", "1/3", "2/3", 0.3284], ["Sr", "2i", "2/3", "1/3", 0.2109], ["Al", "2g", 0, 0, 0.3085], ["Al", "3k", 0.8266, 0.1734, 0.5], ["Bi", "1c", "1/3", "2/3", 0]], "relaxed_in": "r²SCAN", "starting_structure": "a calculated one, made by putting other elements into a structure from the Materials Project or the Crystallography Open Database and relaxing it with the learned potential PET-OMat"}, "values": {"mean_charges_e": {"Sr": 1.25, "Al": -0.83, "Bi": -2.06}, "charges_of_unlike_sites_e": {"Sr1": 1.29, "Sr2": 1.22, "Sr3": 1.25, "Al1": -1.21, "Al2": -0.58}, "mean_basin_volumes_Å3": {"Sr": 22.4, "Al": 29.1, "Bi": 63.5}}, "ground_state": {"method": "r²SCAN", "program": "our DFT code", "energy_above_hull_meV_per_atom": 9, "magnetic_order": "none"}, "run_times": {"this_property": ["Our DFT code, r²SCAN single point with Bader charges (11 atoms, 405 k-points): 38 s on 4 vCPUs (AMD EPYC)."]}}